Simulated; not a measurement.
{"formula": "Hf2Au", "space_group": "I4/mmm", "property": "relaxed structure and ground state", "method": {"name": "HSEsol", "program": "dft", "in_general": "The crystal is relaxed with density functional theory in a plane-wave PAW code, using HSEsol, a hybrid of PBEsol with a quarter of exact exchange at short range, with spin. DFT starts from a learned potential's guess (PET-MAD or PET-OMat) where that lies near the starting structure, and from the starting structure too where the guess goes far. A few collinear magnetic orders are tried wherever a moment survives, and the relaxation keeps the starting symmetry unless such an order lowers it. All this is at 0 K, for perfectly ordered crystals, without zero-point energy, spin–orbit coupling, a Hubbard U or long-range dispersion forces. Here r²SCAN relaxes each crystal first and searches its magnetic orders. HSEsol then relaxes it again on a coarser k-mesh, and its energy is corrected to the usual mesh by the change that r²SCAN shows between the two. In HSE06, where we tested it, that leaves an error of about 2 meV per atom in an insulator, and up to 20 in a metal. Where both functionals give a crystal no moments and a gap of over 0.15 eV, and r²SCAN shows that the coarser mesh displaces its structure, that is corrected in the same way.", "caveats": ["HSEsol keeps HSE06's screening length, which HSE06's authors chose partly by its agreement with 13 solids' measured band gaps."]}, "notes": ["HSEsol began from r²SCAN's result, and ran on a coarser k-mesh. Its energy is corrected to the usual mesh by the change that r²SCAN shows between the two, which in a metal leaves it uncertain by 5 to 20 meV per atom."], "structure": {"cell": {"a": 3.207, "c": 11.648}, "sites": [["Hf", "4e", 0, 0, 0.3377], ["Au", "2a", 0, 0, 0]], "relaxed_in": "HSEsol", "starting_structure": "a measured one from the Crystallography Open Database", "before_relaxation": {"space_group": "I4/mmm", "cell": {"a": 3.231, "c": 11.606}, "sites": [["Hf", "4e", 0, 0, 0.34], ["Au", "2a", 0, 0, 0]]}}, "values": {"volume_Å3_per_atom": 19.97, "density_g_per_cm3": 15.35, "formation_energy_eV_per_atom": -0.464, "band_gap_eV": 0.0, "magnetic_order": "none"}, "measured": ["Measured at an unlisted temperature: a = 3.231 Å and c = 11.606 Å (Transactions of the Metallurgical Society of AIME 224, 195, 1962; COD 1510176). The relaxed volume is 1.1% smaller. In the measured cell, the relaxed fractional coordinates put every atom within 0.03 Å of its measured place."], "notes_on_the_results": {"notes": ["Relaxed Hf₂Au: space group I4/mmm, 3 atoms in the primitive cell, 19.97 Å³ per atom, 15.35 g/cm³", "Neighbours: Hf has 4 Au at 2.95 Å and 9 Hf (4 at 3.05, 4 at 3.21 and 1 at 3.78 Å). Au has 8 Hf at 2.95 Å and 4 Au at 3.21 Å [cuboctahedron].", "Formation energy: −0.464 eV per atom, from hcp Hf (space group P6_3/mmc) and fcc Au (space group Fm-3m).", "Magnetism: no moments. No lower state with moments came from a search in r²SCAN.", "r²SCAN had relaxed the crystal to 20.30 Å³ per atom.", "Band gap (HSEsol): none, so it is a metal."]}, "run_times": {"this_calculation": ["r²SCAN single point, 6 runs (3 atoms): from 5 s (512 k-points, light settings) to 12 s (3,888 k-points) on 4 vCPUs (AMD EPYC), summing to 41 s.", "r²SCAN relaxation (3 atoms, 800 k-points, 5 steps): 8 s on 4 vCPUs (AMD EPYC).", "r²SCAN relaxation (3 atoms, 3,456 k-points, 4 steps): 9 s on 16 vCPUs (AMD EPYC).", "HSEsol relaxation (3 atoms, 512 k-points, 5 steps): 4.2 min on 16 vCPUs (Intel Xeon).", "Together these used 72 vCPU-minutes."]}}